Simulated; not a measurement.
{"formula": "CaFeO3", "space_group": "Imma", "property": "electric field gradients and quadrupole couplings", "method": {"name": "r²SCAN+U (U = 2.5 eV on Fe)", "program": "dft", "known_error": "In our tests on 74 crystals, none a known magnet or with a U, 83 quadrupole couplings lay typically 10% from the measured ones, but small ones can be far off, and in four salts with nearly degenerate d orbitals Fe's Mössbauer splittings were mostly 1.6 to 3 times too large."}, "notes": ["The gradients are for atoms at rest. Vzz is the tensor's principal value of largest size. A coupling is the size of eQVzz/h, for the isotope's tabulated quadrupole moment Q (Stone, IAEA, INDC(NDS)-0833, 2021). A site's number counts its element's sites in the structure's order.", "The gradients are those of the magnetic state, whose order, uneven filling of the orbitals or slight distortion can give a site a gradient or an asymmetry that the structure's symmetry forbids. Where it makes a site's atoms differ, the largest is given. An NQR line leaves out the hyperfine field of that order, which would split it.", "The remaining notes are on the crystal's structure and ground state.", "r²SCAN+U can choose the wrong magnetic order, or give one to a crystal that really has none."], "caution": "Some of these results are doubtful; see the notes after them.", "structure": {"cell": {"a": 5.317, "b": 7.501, "c": 5.377}, "sites": [["Ca", "4e", 0, 0.25, 0.4916], ["Fe", "4a", 0, 0, 0], ["O", "4e", 0, 0.25, 0.9247], ["O", "8g", 0.25, 0.041, 0.25]], "relaxed_in": "r²SCAN+U (U = 2.5 eV on Fe)", "starting_structure": "a calculated one from the Alexandria database"}, "values": {"sites": {"Ca": {"Vzz_1e21_V_per_m2": -2.0, "asymmetry": 0.45, "isotope": "43Ca", "quadrupole_coupling_size_MHz": 1.97, "highest_NQR_line_MHz": 0.413}, "Fe": {"Vzz_1e21_V_per_m2": 0.31, "asymmetry": 0.6}, "O1": {"Vzz_1e21_V_per_m2": 11.6, "asymmetry": 0.02, "Vzz_axis": "along b", "isotope": "17O", "quadrupole_coupling_size_MHz": 7.18, "highest_NQR_line_MHz": 2.15}, "O2": {"Vzz_1e21_V_per_m2": 11.8, "asymmetry": 0.04, "Vzz_axis": "towards a neighbouring Fe", "isotope": "17O", "quadrupole_coupling_size_MHz": 7.29, "highest_NQR_line_MHz": 2.19}}}, "ground_state": {"method": "r²SCAN+U", "program": "dft", "energy_above_hull_meV_per_atom": 9, "magnetic_order": "ferromagnetic"}, "notes_on_the_results": {"notes": ["By Löwdin's projections, O1's p orbital along the axis of Vzz holds 1.50 electrons, and the two across it 1.76 each on average; O2's p orbital along the axis of Vzz holds 1.50 electrons, and the two across it 1.76 each on average. These counts move charge from anions to cations, so they compare only between sites with like neighbours, and to about 0.03 electron. In our tests such counts followed large changes of a gradient, but not always those of about 10%.", "At Ca and Fe, a coarser mesh of k-points may change the gradient by up to a quarter, or by 0.04 × 10²¹ V/m² where it is small.", "The remaining notes are on the crystal's structure and ground state.", "The crystal lies 9 meV per atom above another structure of this formula, one from the Materials Project in space group Pnma.", "The electrons with a U may settle in several states, and this is the lowest that a search found in this cell.", "The crystal comes out as a metal with its U, which suits insulators: a U favours moments, and an order of charges or orbitals that would open a gap can be missed."]}, "run_times": {"this_property": ["r²SCAN+U single point with electric field gradients, 2 runs (10 atoms, spin-polarised): 31 s (12×12×12 k-mesh) and 48 s (3,888 k-points) on 16 vCPUs (AMD EPYC).", "r²SCAN+U single point (10 atoms, 800 k-points, spin-polarised): 22 s on 16 vCPUs (AMD EPYC).", "Together these used 27 vCPU-minutes."]}}